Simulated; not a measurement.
{"formula": "La2CuZn3Al4", "space_group": "P-4m2", "property": "relaxed structure and formation energy", "method": {"name": "r²SCAN", "program": "dft", "known_error": "On alloys and other crystals with few anions or none in our tests, it missed measured formation enthalpies by 0.05 eV per atom and volumes by 1.5% on average. Its competing phases and elements may have used any of our builds. Put on one zero, their energies agreed within 0.13 meV per atom in nine of ten, but about one magnetic run in fifty ended in another state."}, "notes": ["A learned potential took the relaxation's first steps, and DFT finished it. No distortion of lower symmetry was looked for, except any that an order of spins or orbitals brings, so the crystal may be unstable against one.", "The hull is built from a list of measured and predicted phases of these elements, in the same method. Most of those were relaxed by a learned potential and then loosely by DFT, which in a few left the potential's cell as it was.", "In our tests the cohesive energies of 22 transition metals missed by 0.4 eV per atom on average, and a compound carries its elements' errors in proportion.", "The states at the Fermi level are averaged over about 0.1 eV.", "A label such as Zn1 counts that element's sites, in the structure's order.", "The formation energy is relative to double hcp La, fcc Cu, hcp Zn and fcc Al.", "Our list of phases has no other structure of this formula, so none was compared."], "values": {"formation_energy_eV_per_atom": -0.462, "energy_above_hull_meV_per_atom": 30, "cohesive_energy_eV_per_atom": 3.52, "band_gap_eV": 0.0, "states_at_fermi_level_per_eV_per_atom": 0.35, "unenhanced_sommerfeld_coefficient_mJ_per_K2_per_mol_of_atoms": 0.83, "density_g_per_cm3": 5.46, "volume_Å3_per_atom": 19.61, "magnetic_order": "none", "dimensions_of_bonding": 3, "is_polar": false, "nearest_neighbours_Å": {"Cu–Al": 2.51, "Zn–Al": 2.51, "La–Zn": 3.29}, "neighbours": {"La": "6 Zn (4 at 3.29 and 2 at 3.36 Å), 8 Al (4 at 3.30 and 4 at 3.47 Å) and 2 Cu at 3.36 Å", "Cu": "4 Al at 2.51 Å, 4 Zn at 3.04 Å and 4 La at 3.36 Å [distorted cuboctahedron]", "Zn1": "4 Al at 2.51 Å, 4 Cu at 3.04 Å and 4 La at 3.36 Å [distorted cuboctahedron]", "Zn2": "5 Al (1 at 2.54 and 4 at 2.61 Å) and 4 La at 3.29 Å", "Al1 and Al2": "4 Zn at 2.61 Å, 4 Al at 3.04 Å and 4 La at 3.47 Å [distorted cuboctahedron]", "Al3": "2 Cu at 2.51 Å, 3 Zn (2 at 2.51 and 1 at 2.54 Å) and 4 La at 3.30 Å"}, "lowest_mixture_of_other_formulas": [{"formula": "LaZn2Al2", "space_group": "I4/mmm", "share_of_atoms": 0.69, "formation_energy_eV_per_atom": -0.507, "structure_is_from": "the Materials Project"}, {"formula": "La2Cu5Al5", "space_group": "Pmmm", "share_of_atoms": 0.207, "formation_energy_eV_per_atom": -0.451, "structure_is_from": "Alexandria"}, {"formula": "La6Zn7Al5", "space_group": "Cm", "share_of_atoms": 0.062, "formation_energy_eV_per_atom": -0.471, "structure_is_from": "our own calculations"}, {"formula": "LaCu2Al3", "space_group": "P6/mmm", "share_of_atoms": 0.041, "formation_energy_eV_per_atom": -0.484, "structure_is_by_analogy": true}], "energy_above_that_mixture_meV_per_atom": 30}, "structure": {"cell": {"a": 4.3, "c": 10.608}, "sites": [["La", "2g", 0, 0.5, 0.243], ["Cu", "1a", 0, 0, 0], ["Zn", "1b", 0.5, 0.5, 0], ["Zn", "2g", 0, 0.5, 0.639], ["Al", "1c", 0.5, 0.5, 0.5], ["Al", "1d", 0, 0, 0.5], ["Al", "2g", 0, 0.5, 0.8787]], "relaxed_in": "r²SCAN", "before_relaxation": {"source": "a calculated one from the Alexandria database", "space_group": "P-4m2", "cell": {"a": 4.331, "c": 10.624}, "sites": [["La", "2g", 0, 0.5, 0.2441], ["Cu", "1a", 0, 0, 0], ["Zn", "1b", 0.5, 0.5, 0], ["Zn", "2g", 0, 0.5, 0.6392], ["Al", "1c", 0.5, 0.5, 0.5], ["Al", "1d", 0, 0, 0.5], ["Al", "2g", 0, 0.5, 0.8784]]}}, "notes_on_the_results": {"notes": ["No lower state came from starting with parallel or opposed spins."]}, "run_times": {"relaxation_and_ground_state": ["The learned potential PET-MAD, first guess at the structure, which DFT may not use (10 atoms): 18 s on 4 vCPUs (AMD EPYC).", "r²SCAN single point, 8 runs (10 atoms): from 10 s (192 k-points, light settings) to 34 s (192 k-points, spin-polarised, light settings) on 4 vCPUs (AMD EPYC), summing to 2.7 min.", "r²SCAN single point, 4 runs (20 atoms, spin-polarised, light settings): from 16 s (98 k-points) to 21 s (96 k-points) on 16 vCPUs (AMD EPYC), summing to 73 s.", "r²SCAN relaxation (10 atoms, 196 k-points, 5 steps): 24 s on 4 vCPUs (AMD EPYC).", "r²SCAN relaxation (10 atoms, 432 k-points, 3 steps): 12 s on 16 vCPUs (AMD EPYC).", "r²SCAN single point with band energies (10 atoms, 256 k-points, bands at 115 k-points): 15 s on 16 vCPUs (AMD EPYC).", "Together these used 40 vCPU-minutes."]}}